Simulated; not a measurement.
{"formula": "V2GeC", "space_group": "P6_3/mmc", "property": "relaxed structure and ground state", "method": {"name": "LDA", "program": "dft", "in_general": "The crystal is relaxed with density functional theory in a plane-wave PAW code, using LDA, the local density approximation, with spin. DFT starts from a learned potential's guess (PET-MAD or PET-OMat) where that lies near the starting structure, and from the starting structure too where the guess goes far. A few collinear magnetic orders are tried wherever a moment survives, and the relaxation keeps the starting symmetry unless such an order lowers it. All this is at 0 K, for perfectly ordered crystals, without zero-point energy, spin–orbit coupling, a Hubbard U or long-range dispersion forces.", "caveats": ["Its PAW files were made for PBE, and in tests two programs' LDA formation energies typically differed by 0.01 eV per atom, and by 0.02 in oxides."]}, "values": {"volume_Å3_per_atom": 11.25, "density_g_per_cm3": 6.88, "formation_energy_eV_per_atom": -0.589, "band_gap_eV": 0.0, "magnetic_order": "none"}, "structure": {"cell": {"a": 2.949, "c": 11.95}, "sites": [["V", "4f", "1/3", "2/3", 0.5886], ["Ge", "2c", "1/3", "2/3", 0.25], ["C", "2a", 0, 0, 0]], "relaxed_in": "LDA", "starting_structure": "a calculated one from the Materials Project", "before_relaxation": {"space_group": "P6_3/mmc", "cell": {"a": 3.005, "c": 12.024}, "sites": [["V", "4f", "1/3", "2/3", 0.5892], ["Ge", "2c", "1/3", "2/3", 0.25], ["C", "2a", 0, 0, 0]]}}, "notes_on_the_results": {"notes": ["Relaxed V₂GeC: space group P6_3/mmc, 8 atoms in the primitive cell, 11.25 Å³ per atom, 6.88 g/cm³", "Neighbours: V has 3 C at 2.00 Å, 3 Ge at 2.57 Å and 9 V (3 at 2.72 and 6 at 2.95 Å). Ge has 6 V at 2.57 Å and 6 Ge at 2.95 Å [anticuboctahedron]. C has 6 V at 2.00 Å [CV₆ octahedron, angles 85 to 95°].", "Formation energy: −0.589 eV per atom, from bcc V (space group Im-3m), Ge (space group Fd-3m) and graphite (space group P6_3/mmc).", "Magnetism: no moments. No lower state came from starting with parallel or opposed spins.", "Band gap (LDA): none, so it is a metal. The density of states at the Fermi level, averaged over about 0.1 eV, is 0.66 per eV per atom."]}, "run_times": {"this_calculation": ["LDA single point, 11 runs: from 3 s (8 atoms, 128 k-points, spin-polarised) to 11 s (16 atoms, 216 k-points, spin-polarised, light settings) on 4 vCPUs (AMD EPYC), summing to 63 s.", "LDA relaxation (8 atoms, 676 k-points, 5 steps): 5 s on 4 vCPUs (AMD EPYC).", "LDA single point with band energies (8 atoms, 676 k-points, bands at 216 k-points): 7 s on 4 vCPUs (AMD EPYC).", "Together these used 5.0 vCPU-minutes."]}}